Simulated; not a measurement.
{"conductor": "MoP (WC type)", "space_group": "P-6m2 (187)", "shape": "a free-standing (0001) film with both faces ending in Mo", "atoms_in_the_bare_cut's_repeat": "Mo4P3", "cover_on_the_upper_face": "F", "nominal_thickness_nm_at_r²SCAN's_lattice": 1.11, "series": ["The (0001) films of MoP (WC type) with both faces ending in Mo, with F on the upper face", "Covers on the 1.11 nm (0001) film of MoP (WC type) with both faces ending in Mo"], "about": "The ballistic conductance counts the channels that are open along the current, with the atoms at rest. It's the most that this perfect periodic structure could pass, with ideal contacts, and isn't a resistivity: a real line conducts far less once it's longer than a mean free path, and roughness can scatter its surface's states most.", "method": "Plane-wave PAW DFT in VASP, in r²SCAN, PBEsol, RPBE and PBEsol+SOC, at 450 eV, with the datasets F, P and Mo_pv, about 13 Å of vacuum and no dipole correction. The structure is r²SCAN's, and in PBEsol and RPBE it's scaled evenly to that method's own bulk volume, without being relaxed again. PBEsol+SOC adds spin–orbit coupling to PBEsol's converged potential, without further self-consistency. The self-consistent run, which gives the work function, has a Gaussian smearing of 0.06 eV, and k-points that span 60 Å or more. In its fixed potential we took the bands and their slopes at 126 k-points in r²SCAN. Our own script then continued each level linearly across its cell of that mesh, found the chemical potential at 300 K, and averaged the number of open channels over the electrons' energies. The bulk's values are calculated likewise, along the same direction. The nominal thickness is that of a layer that holds the conductor's atoms at the bulk's mean volume for an atom. The adsorption energy is over the bare film and half of a molecule of F2, at 0 K and with no zero-point energy, so a negative one binds. 1 fΩ m² is 10⁻¹⁵ Ω m², and one quantum is 77.5 µS.", "structure_found_by": "It's a flat cut through the crystal. It keeps r²SCAN's bulk lattice along its plane, in the shortest repeat. PBEsol relaxed all its atoms, both as cut and from a shaken start with no symmetry. The shaken one ended no lower, to within 4 meV, so r²SCAN then relaxed the other. Longer repeats and other packings weren't searched, so it needn't be the lowest form, and a real film might reconstruct or break up. One F atom in each 2 of those repeats was then set on the upper face at 6 places in turn, and the whole film was shaken and relaxed in PBEsol. Those ended up to 0.18 eV apart, and r²SCAN relaxed the lowest, in any symmetry that it nearly had and that cost it no energy. It did the same for the next that was over 0.02 eV higher, and this is the lower of the two. Other coverages, other orders and starts beneath the face weren't tried. The cover has one atom in every 2 repeats of the bare film, or 5.5 per nm². It's perfectly ordered, so it changes the bands but scatters nothing. Its atoms lie 3.2 Å apart, in rows that are 5.6 Å apart and run at 60° to [11-20] and 30° to [1-100]. r²SCAN's relaxation has 0.1 eV of smearing, and k-points that span 40 Å or more. With those it also tried a start with parallel moments and one with mixed signs. The cell is 0.006 eV lower with moments, so it was relaxed again with them, and the other methods start from those. Each method's final run also started from larger moments, whose state is taken, with no further relaxation, if it's over 3 meV lower. Another magnetic order may be lower still.", "tests": "Our sums gave free electrons' exact conductance within 1% in one, two and three dimensions, but they can miscount at a node or a small gap, usually upwards, unless the mesh there is very fine. Several metals' bulk conductances are within about 1% of those that a second code, our DFT code, gave by another method, and CoSi's and CuAl2's within 3%. A finer mesh moved most tested bulks' by at most about 1%. In seven films, of Cu, Ru, Mo, NiAl, MoP, CoSi and NbAs, a cutoff of 600 eV, 5 Å more vacuum, denser k-points or a finer mesh for the bands moved r²SCAN's conductance by at most 1.1%, its excess energy by 0.4% and its work function by 0.03 eV (0.7%). ", "lab_check": "The conductance hasn't been checked against measurements. The work functions missed our check, on 24 clean faces of ten elements, in films of 1.5 nm or more, against Derry, Kern and Worth's recommended values (as arXiv:1902.07811 quotes them). On average r²SCAN's were 0.28 eV (5.9%) off, PBEsol's 0.20 eV (4.2%) and RPBE's 0.41 eV (8.7%), mostly too low, where our mark was 5%. Their changes between faces were 38 to 43% off, against a mark of 35%, though about 89% had the right sign.", "doubts": ["Some of these results are doubtful; see the notes after them."], "results": {"r²SCAN": {"ballistic_conductance_along": {"[11-20]": {"in_quanta_of_2e2_over_h_per_nm_of_width": 6.51, "per_area_of_the_cross_section_per_fOhm_m2": 0.453, "the_bulk's_per_fOhm_m2": 0.6, "over_the_bulk's": 0.756, "over_the_bare_film's": 0.803, "quanta_with_the_chemical_potential_shifted_by_eV": {"-0.2": 8.65, "-0.1": 7.88, "+0.1": 6.41, "+0.2": 6.68}, "percent_in_the_up_spin": 52, "conductivity_over_the_bulk's_if_all_states_had_one_lifetime": 0.328}, "[1-100]": {"in_quanta_of_2e2_over_h_per_nm_of_width": 7.33, "per_area_of_the_cross_section_per_fOhm_m2": 0.51, "the_bulk's_per_fOhm_m2": 0.593, "over_the_bulk's": 0.86, "over_the_bare_film's": 0.883, "quanta_with_the_chemical_potential_shifted_by_eV": {"-0.2": 9.36, "-0.1": 8.82, "+0.1": 7.2, "+0.2": 7.63}, "percent_in_the_up_spin": 51, "conductivity_over_the_bulk's_if_all_states_had_one_lifetime": 0.403}}, "density_of_states_at_the_chemical_potential_per_eV_and_atom_of_the_conductor": 0.674, "the_bulk's_density_of_states": 0.369, "mean_of_the_two_faces'_work_functions_eV": 4.37, "adsorption_energy_eV_per_atom": -4.29, "moments_in_the_atoms'_spheres_muB": {"least": -0.02, "most": 0.42, "sum": 0.6}}, "PBEsol": {"lengths_scaled_by": 0.993, "ballistic_conductance_along": {"[11-20]": {"in_quanta_of_2e2_over_h_per_nm_of_width": 8.24, "per_area_of_the_cross_section_per_fOhm_m2": 0.577, "the_bulk's_per_fOhm_m2": 0.628, "over_the_bulk's": 0.92, "over_the_bare_film's": 0.847, "quanta_with_the_chemical_potential_shifted_by_eV": {"-0.2": 9.09, "-0.1": 8.94, "+0.1": 7.34, "+0.2": 6.86}, "conductivity_over_the_bulk's_if_all_states_had_one_lifetime": 0.378}, "[1-100]": {"in_quanta_of_2e2_over_h_per_nm_of_width": 9.28, "per_area_of_the_cross_section_per_fOhm_m2": 0.651, "the_bulk's_per_fOhm_m2": 0.62, "over_the_bulk's": 1.05, "over_the_bare_film's": 0.934, "quanta_with_the_chemical_potential_shifted_by_eV": {"-0.2": 9.89, "-0.1": 9.92, "+0.1": 8.26, "+0.2": 7.82}, "conductivity_over_the_bulk's_if_all_states_had_one_lifetime": 0.47}}, "density_of_states_at_the_chemical_potential_per_eV_and_atom_of_the_conductor": 0.95, "the_bulk's_density_of_states": 0.384, "mean_of_the_two_faces'_work_functions_eV": 4.4, "adsorption_energy_eV_per_atom": -4.1, "moments_in_the_atoms'_spheres_muB": "none"}, "RPBE": {"lengths_scaled_by": 1.0061, "ballistic_conductance_along": {"[11-20]": {"in_quanta_of_2e2_over_h_per_nm_of_width": 7.92, "per_area_of_the_cross_section_per_fOhm_m2": 0.548, "the_bulk's_per_fOhm_m2": 0.604, "over_the_bulk's": 0.907, "over_the_bare_film's": 0.858, "quanta_with_the_chemical_potential_shifted_by_eV": {"-0.2": 9.04, "-0.1": 8.61, "+0.1": 7.18, "+0.2": 6.96}, "conductivity_over_the_bulk's_if_all_states_had_one_lifetime": 0.371}, "[1-100]": {"in_quanta_of_2e2_over_h_per_nm_of_width": 8.91, "per_area_of_the_cross_section_per_fOhm_m2": 0.616, "the_bulk's_per_fOhm_m2": 0.597, "over_the_bulk's": 1.03, "over_the_bare_film's": 0.944, "quanta_with_the_chemical_potential_shifted_by_eV": {"-0.2": 9.81, "-0.1": 9.56, "+0.1": 7.96, "+0.2": 7.77}, "conductivity_over_the_bulk's_if_all_states_had_one_lifetime": 0.468}}, "density_of_states_at_the_chemical_potential_per_eV_and_atom_of_the_conductor": 0.961, "the_bulk's_density_of_states": 0.408, "mean_of_the_two_faces'_work_functions_eV": 4.19, "adsorption_energy_eV_per_atom": -3.77, "moments_in_the_atoms'_spheres_muB": "none"}, "PBEsol+SOC": {"lengths_scaled_by": 0.993, "ballistic_conductance_along": {"[11-20]": {"in_quanta_of_2e2_over_h_per_nm_of_width": 8.15, "per_area_of_the_cross_section_per_fOhm_m2": 0.571, "the_bulk's_per_fOhm_m2": 0.627, "over_the_bulk's": 0.91, "over_the_bare_film's": 0.848, "quanta_with_the_chemical_potential_shifted_by_eV": {"-0.2": 8.98, "-0.1": 8.8, "+0.1": 7.17, "+0.2": 6.7}, "conductivity_over_the_bulk's_if_all_states_had_one_lifetime": 0.369}, "[1-100]": {"in_quanta_of_2e2_over_h_per_nm_of_width": 9.17, "per_area_of_the_cross_section_per_fOhm_m2": 0.643, "the_bulk's_per_fOhm_m2": 0.619, "over_the_bulk's": 1.04, "over_the_bare_film's": 0.937, "quanta_with_the_chemical_potential_shifted_by_eV": {"-0.2": 9.85, "-0.1": 9.79, "+0.1": 8.1, "+0.2": 7.75}, "conductivity_over_the_bulk's_if_all_states_had_one_lifetime": 0.461}}, "density_of_states_at_the_chemical_potential_per_eV_and_atom_of_the_conductor": 0.936, "the_bulk's_density_of_states": 0.385}}, "agreement_on_the_conductance_per_area": {"[11-20]": {"range_across_methods_as_percent_of_their_mean": 23, "it_is": "below the bulk's in every method"}, "[1-100]": {"range_across_methods_as_percent_of_their_mean": 23, "it_is": "above the bulk's in some methods, and below it in others"}}, "inside_the_film": {"about": "In r²SCAN. The shares of the conductance along [11-20] weigh each state by its projections on the atoms' spheres, which favour d orbitals.", "layers": 7, "spacings_of_the_top_layers_in_the_bulk_and_here_A": [[1.59, 1.423], [1.59, 1.667], [1.59, 1.604]], "the_cover": {"atoms_per_nm2": 5.5, "height_over_the_conductor's_highest_atom_A": 1.46, "bonds_within_1.25_times_its_shortest_A": {"Mo": [2.24, 2.24, 2.32]}, "percent_of_the_conductance": 0.8}, "percent_of_the_conductance_by_layer_from_the_top": [["Mo2", 28.7], ["P2", 0.9], ["Mo2", 21.7], ["P2", 0.9], ["Mo2", 23.5], ["P2", 0.8], ["Mo2", 22.6]]}, "structure_in_r²SCAN": {"repeat_A": [[4.8539, 2.8024, 0.0], [-1.618, 2.8024, 0.0]], "currents'_directions": {"[11-20]": [1.0, 0.0, 0.0], "[1-100]": [0.0, -1.0, 0.0]}, "atoms_A": [["Mo", -0.012, 0.009, 7.528], ["P", 1.604, 0.943, 8.93], ["Mo", -0.012, 0.009, 10.61], ["P", 1.615, 0.949, 12.214], ["Mo", 0.004, 0.018, 13.78], ["P", 1.553, 0.913, 15.607], ["Mo", -0.23, -0.116, 16.868], ["Mo", 1.606, 2.812, 7.532], ["P", 3.224, 3.746, 8.93], ["Mo", 1.604, 2.81, 10.62], ["P", 3.212, 3.739, 12.194], ["Mo", 1.598, 2.807, 13.837], ["P", 3.262, 3.768, 15.343], ["Mo", 1.83, 2.941, 16.927], ["F", 3.105, 1.809, 18.385]], "their_moments_muB": [0.01, 0.0, -0.01, 0.0, 0.06, -0.01, 0.37, 0.02, 0.0, -0.02, 0.0, 0.02, -0.02, 0.11, 0.01]}, "notes_on_the_results": {"doubts": ["It has moments in r²SCAN, unlike the bulk in these runs. r²SCAN tends to overestimate a metal's moments, so they may be too large or spurious.", "The methods differ by over half on the largest moment, which is part of their spread."]}, "run_times": ["r²SCAN relaxation of a bulk crystal, in VASP, 4 runs (1 to 2 atoms): 13 to 80 s each on 16 vCPUs (AMD EPYC).", "r²SCAN bands of a bulk crystal, in VASP (2 atoms): 307 s on 16 vCPUs (AMD EPYC).", "PBEsol relaxation of a bulk crystal, in VASP, 4 runs (1 to 2 atoms): 6 to 25 s each on 16 vCPUs (AMD EPYC).", "PBEsol bands of a bulk crystal, in VASP (2 atoms): 85 s on 16 vCPUs (Intel Xeon).", "RPBE relaxation of a bulk crystal, in VASP, 4 runs (1 to 2 atoms): 9 to 28 s each on 16 vCPUs (AMD EPYC).", "RPBE bands of a bulk crystal, in VASP (2 atoms): 112 s on 16 vCPUs (AMD EPYC).", "PBEsol bands with spin–orbit coupling of a bulk crystal, in VASP (2 atoms): 344 s on 16 vCPUs (AMD EPYC).", "PBEsol relaxation of a film, in VASP, 10 runs (7 to 15 atoms): 71 to 1,590 s each on 16 vCPUs (AMD EPYC, Intel Xeon).", "r²SCAN relaxation of a film, in VASP, 4 runs (7 to 15 atoms): 235 to 1,696 s each on 16 vCPUs (AMD EPYC, Intel Xeon).", "r²SCAN single point of a film, in VASP, 8 runs (7 to 15 atoms): 196 to 1,547 s each on 16 vCPUs (AMD EPYC, Intel Xeon).", "r²SCAN bands of a film, in VASP, 2 runs (7 to 15 atoms): 297 to 3,837 s each on 16 vCPUs (AMD EPYC, Intel Xeon).", "r²SCAN single point of a bulk crystal, in VASP, 2 runs (1 to 2 atoms): 17 to 59 s each on 16 vCPUs (AMD EPYC, Intel Xeon).", "PBEsol bands of a film, in VASP, 2 runs (7 to 15 atoms): 144 to 2,313 s each on 16 vCPUs (AMD EPYC).", "PBEsol single point of a bulk crystal, in VASP, 2 runs (1 to 2 atoms): 12 to 16 s each on 16 vCPUs (AMD EPYC, Intel Xeon).", "RPBE bands of a film, in VASP, 2 runs (7 to 15 atoms): 115 to 3,077 s each on 16 vCPUs (Intel Xeon).", "RPBE single point of a bulk crystal, in VASP, 2 runs (1 to 2 atoms): 9 to 16 s each on 16 vCPUs (AMD EPYC).", "PBEsol bands with spin–orbit coupling of a film, in VASP, 2 runs (7 to 15 atoms): 498 to 3,239 s each on 16 vCPUs (AMD EPYC, Intel Xeon).", "PBEsol relaxation of a film, in VASP, which ended unfinished (15 atoms): 2,604 s on 16 vCPUs (AMD EPYC).", "r²SCAN relaxation of a molecule, in VASP, 2 runs (2 atoms): 22 to 31 s each on 16 vCPUs (AMD EPYC).", "r²SCAN single point of a molecule, in VASP (2 atoms): 42 s on 16 vCPUs (AMD EPYC).", "PBEsol single point of a film, in VASP, 2 runs (7 to 15 atoms): 123 to 746 s each on 16 vCPUs (AMD EPYC, Intel Xeon).", "PBEsol relaxation of a molecule, in VASP, 2 runs (2 atoms): 6 to 47 s each on 16 vCPUs (AMD EPYC).", "PBEsol single point of a molecule, in VASP (2 atoms): 12 s on 16 vCPUs (AMD EPYC).", "RPBE single point of a film, in VASP, 2 runs (7 to 15 atoms): 148 to 1,187 s each on 16 vCPUs (AMD EPYC, Intel Xeon).", "RPBE relaxation of a molecule, in VASP, 2 runs (2 atoms): 8 to 17 s each on 16 vCPUs (AMD EPYC).", "RPBE single point of a molecule, in VASP (2 atoms): 12 s on 16 vCPUs (AMD EPYC)."]}